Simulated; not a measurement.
{"series": "Responses to fields and strains: ZrO2 with 2n Al on cation sites and n anion vacancies, in a cell of 32 formula units, with the dopants in quasi-random arrangement 2, stress-free", "what_changes": "the number n", "about": "These values are gathered from the members' own records, and the series may have further members that aren't given here. A pair of members is compared in the methods that have both. The methods disagree on it if two put it in opposite orders, each by more than any stated margin, and it's otherwise too close to tell if one is within that margin. Signs are counted likewise. A percentage is null where the mean size is within the margin. Agreement between methods doesn't show that they're right.", "quantities": [{"quantity": "the polar phase's mean static permittivity", "methods_and_checks": ["DFT, for one domain at 0 K, from structures that the learned potential PET-MAD proposed. Each functional has its own relaxations. Against measurements, the static permittivity of stress-free cells in r²SCAN+rVV10 had errors of −31 to +145% (8 values) in HfO2 and its alloys and −11 to +27% (6 values) in ZrO2 and its alloys."], "members": [{"member": "n = 0 (Zr32O64)", "r²SCAN+rVV10": 25.0, "r²SCAN": 25.8, "PBEsol": 26.4, "LDA": 24.5, "HSE06": 24.8}, {"member": "n = 1 (Zr30Al2O63)", "r²SCAN+rVV10": 26.0, "r²SCAN": 27.2, "PBEsol": 27.3, "LDA": 25.5, "HSE06": 26.2}, {"member": "n = 2 (Zr28Al4O62)", "note": "In r²SCAN and HSE06 the polar cell lies 27 to 28% of the way from the pure phase to the tetragonal phase, so its piezoelectric constants can be far from an undistorted one's.", "r²SCAN+rVV10": 26.6, "r²SCAN": 27.6, "PBEsol": 27.5, "LDA": 26.7, "HSE06": 26.6}], "agreement": {"margin": 0.3, "all methods": {"on_each_member's_sign": {"agree": 3, "disagree": 0}, "on_each_pair's_order": {"agree": 2, "disagree": 0, "too_close_to_tell": 1}}, "r²SCAN against r²SCAN+rVV10": {"on_each_member's_sign": {"agree": 3, "disagree": 0}, "on_each_pair's_order": {"agree": 3, "disagree": 0}, "mean_difference": 1.0, "mean_absolute_difference_as_percent_of_the_mean_size": 3.9, "mean_absolute_difference_in_changes_between_members_as_percent_of_their_mean_size": 25.0}, "PBEsol against r²SCAN+rVV10": {"on_each_member's_sign": {"agree": 3, "disagree": 0}, "on_each_pair's_order": {"agree": 2, "disagree": 0, "too_close_to_tell": 1}, "mean_difference": 1.2, "mean_absolute_difference_as_percent_of_the_mean_size": 4.6, "mean_absolute_difference_in_changes_between_members_as_percent_of_their_mean_size": 31.2}, "LDA against r²SCAN+rVV10": {"on_each_member's_sign": {"agree": 3, "disagree": 0}, "on_each_pair's_order": {"agree": 3, "disagree": 0}, "mean_difference": -0.3, "mean_absolute_difference_as_percent_of_the_mean_size": 1.4, "mean_absolute_difference_in_changes_between_members_as_percent_of_their_mean_size": 37.5}, "HSE06 against r²SCAN+rVV10": {"on_each_member's_sign": {"agree": 3, "disagree": 0}, "on_each_pair's_order": {"agree": 3, "disagree": 0}, "mean_difference": 0.0, "mean_absolute_difference_as_percent_of_the_mean_size": 0.5, "mean_absolute_difference_in_changes_between_members_as_percent_of_their_mean_size": 25.0}}}, {"quantity": "the polar phase's e33, in C/m²", "methods_and_checks": ["DFT, for one domain at 0 K, from structures that the learned potential PET-MAD proposed. Each functional has its own relaxations. Signs are for an axis along the polarisation, as counted from the fluorite structure. This quantity wasn't checked against measurements in HfO2 or ZrO2."], "members": [{"member": "n = 0 (Zr32O64)", "r²SCAN+rVV10": -1.66, "r²SCAN": -1.48, "PBEsol": -1.56, "LDA": -1.78, "HSE06": -1.41}, {"member": "n = 1 (Zr30Al2O63)", "r²SCAN+rVV10": -2.23, "r²SCAN": -2.06, "PBEsol": -2.13, "LDA": -2.36, "HSE06": -2.0}, {"member": "n = 2 (Zr28Al4O62)", "note": "In r²SCAN and HSE06 the polar cell lies 27 to 28% of the way from the pure phase to the tetragonal phase, so its piezoelectric constants can be far from an undistorted one's.", "r²SCAN": -1.29, "PBEsol": -1.13, "LDA": -1.25, "HSE06": -1.28}]}, {"quantity": "the polar phase's d33 with its plane clamped, in pm/V", "methods_and_checks": ["DFT, for one domain at 0 K, from structures that the learned potential PET-MAD proposed. Each functional has its own relaxations. Signs are for an axis along the polarisation, as counted from the fluorite structure. This quantity wasn't checked against measurements in HfO2 or ZrO2."], "members": [{"member": "n = 0 (Zr32O64)", "r²SCAN+rVV10": -4.43, "r²SCAN": -3.9, "PBEsol": -4.29, "LDA": -4.76, "HSE06": -3.56}, {"member": "n = 1 (Zr30Al2O63)", "r²SCAN+rVV10": -6.31, "r²SCAN": -5.81, "PBEsol": -6.26, "LDA": -6.73, "HSE06": -5.49}, {"member": "n = 2 (Zr28Al4O62)", "note": "In r²SCAN and HSE06 the polar cell lies 27 to 28% of the way from the pure phase to the tetragonal phase, so its piezoelectric constants can be far from an undistorted one's.", "r²SCAN": -3.61, "PBEsol": -3.15, "LDA": -3.3, "HSE06": -3.5}]}, {"quantity": "the tetragonal phase's mean static permittivity", "methods_and_checks": ["DFT, for one domain at 0 K, from structures that the learned potential PET-MAD proposed. Each functional has its own relaxations. Against measurements, the static permittivity of stress-free cells in r²SCAN+rVV10 had errors of −31 to +145% (8 values) in HfO2 and its alloys and −11 to +27% (6 values) in ZrO2 and its alloys."], "members": [{"member": "n = 0 (Zr32O64)", "r²SCAN+rVV10": 48.7, "r²SCAN": 56.8, "PBEsol": 51.5, "LDA": 40.2, "HSE06": 52.3}, {"member": "n = 1 (Zr30Al2O63)", "note": "No value in r²SCAN+rVV10. It has a vibration that is unstable or too flat to judge, so nothing is given in which the ions move. In r²SCAN, PBEsol, LDA and HSE06 the tetragonal cell has distorted with the cell's own period, and only 50 to 61% of the Hf and Zr that could have eight bonds keep them. That can halve its permittivity. The other methods are in a less distorted form.", "r²SCAN": 35.4, "PBEsol": 34.6, "LDA": 32.8, "HSE06": 32.9}, {"member": "n = 2 (Zr28Al4O62)", "note": "In HSE06 the tetragonal cell has distorted with the cell's own period, and only 71% of the Hf and Zr that could have eight bonds keep them. That can halve its permittivity. The other methods are in a less distorted form.", "r²SCAN+rVV10": 32.4, "r²SCAN": 32.7, "PBEsol": 33.8, "LDA": 31.9, "HSE06": 30.8}], "agreement": {"margin": 0.4, "all methods": {"on_each_member's_sign": {"agree": 3, "disagree": 0}, "on_each_pair's_order": {"agree": 3, "disagree": 0}}, "PBEsol against r²SCAN": {"on_each_member's_sign": {"agree": 3, "disagree": 0}, "on_each_pair's_order": {"agree": 3, "disagree": 0}, "mean_difference": -1.67, "mean_absolute_difference_as_percent_of_the_mean_size": 5.8, "mean_absolute_difference_in_changes_between_members_as_percent_of_their_mean_size": 26.6}, "LDA against r²SCAN": {"on_each_member's_sign": {"agree": 3, "disagree": 0}, "on_each_pair's_order": {"agree": 3, "disagree": 0}, "mean_difference": -6.67, "mean_absolute_difference_as_percent_of_the_mean_size": 16.0, "mean_absolute_difference_in_changes_between_members_as_percent_of_their_mean_size": 65.6}, "HSE06 against r²SCAN": {"on_each_member's_sign": {"agree": 3, "disagree": 0}, "on_each_pair's_order": {"agree": 3, "disagree": 0}, "mean_difference": -2.97, "mean_absolute_difference_as_percent_of_the_mean_size": 7.1, "mean_absolute_difference_in_changes_between_members_as_percent_of_their_mean_size": 10.8}, "r²SCAN+rVV10 against r²SCAN": {"on_each_member's_sign": {"agree": 2, "disagree": 0}, "on_each_pair's_order": {"agree": 1, "disagree": 0}, "mean_difference": -4.2, "mean_absolute_difference_as_percent_of_the_mean_size": 9.4, "mean_absolute_difference_in_changes_between_members_as_percent_of_their_mean_size": 32.4}}}, {"quantity": "the monoclinic phase's mean static permittivity", "methods_and_checks": ["DFT, for one domain at 0 K, from structures that the learned potential PET-MAD proposed. Each functional has its own relaxations. Against measurements, the static permittivity of stress-free cells in r²SCAN+rVV10 had errors of −31 to +145% (8 values) in HfO2 and its alloys and −11 to +27% (6 values) in ZrO2 and its alloys."], "members": [{"member": "n = 0 (Zr32O64)", "r²SCAN+rVV10": 19.8, "r²SCAN": 20.1, "PBEsol": 20.6, "LDA": 19.5, "HSE06": 19.2}, {"member": "n = 1 (Zr30Al2O63)", "r²SCAN+rVV10": 19.4, "r²SCAN": 19.5, "PBEsol": 20.5, "LDA": 19.4, "HSE06": 18.8}, {"member": "n = 2 (Zr28Al4O62)", "r²SCAN+rVV10": 18.9, "r²SCAN": 19.4, "PBEsol": 19.8, "LDA": 18.6, "HSE06": 18.8}], "agreement": {"margin": 0.2, "all methods": {"on_each_member's_sign": {"agree": 3, "disagree": 0}, "on_each_pair's_order": {"agree": 1, "disagree": 0, "too_close_to_tell": 2}}, "r²SCAN against r²SCAN+rVV10": {"on_each_member's_sign": {"agree": 3, "disagree": 0}, "on_each_pair's_order": {"agree": 2, "disagree": 0, "too_close_to_tell": 1}, "mean_difference": 0.3, "mean_absolute_difference_as_percent_of_the_mean_size": 1.5, "mean_absolute_difference_in_changes_between_members_as_percent_of_their_mean_size": 44.4}, "PBEsol against r²SCAN+rVV10": {"on_each_member's_sign": {"agree": 3, "disagree": 0}, "on_each_pair's_order": {"agree": 2, "disagree": 0, "too_close_to_tell": 1}, "mean_difference": 0.933, "mean_absolute_difference_as_percent_of_the_mean_size": 4.8, "mean_absolute_difference_in_changes_between_members_as_percent_of_their_mean_size": 33.3}, "LDA against r²SCAN+rVV10": {"on_each_member's_sign": {"agree": 3, "disagree": 0}, "on_each_pair's_order": {"agree": 2, "disagree": 0, "too_close_to_tell": 1}, "mean_difference": -0.2, "mean_absolute_difference_as_percent_of_the_mean_size": 1.0, "mean_absolute_difference_in_changes_between_members_as_percent_of_their_mean_size": 33.3}, "HSE06 against r²SCAN+rVV10": {"on_each_member's_sign": {"agree": 3, "disagree": 0}, "on_each_pair's_order": {"agree": 2, "disagree": 0, "too_close_to_tell": 1}, "mean_difference": -0.433, "mean_absolute_difference_as_percent_of_the_mean_size": 2.2, "mean_absolute_difference_in_changes_between_members_as_percent_of_their_mean_size": 55.6}}}]}